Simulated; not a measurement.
{"formula": "Hf4SiAs", "space_group": "P4/mcc", "property": "orbital make-up of the electronic states", "method": {"name": "r²SCAN, with Löwdin's projections of the states", "program": "our DFT code", "known_error": "In our tests on 61 crystals, our DFT code and VASP agreed within 0.05 eV on a centre and 1 point on a share nine times in ten, but another choice of orbitals often changes a share by 10 to 60% of itself, and typically moves a centre by 0.1 eV, or by 0.3 for an early metal's d and 0.7 for a metal's p."}, "notes": ["Our DFT code projects the states on free atoms' orbitals, made orthogonal by Löwdin's method, and our own script averages over energy, so counts and shares are approximate.", "A shell's centre is the mean energy of the middle 80% of its filled states, over all its element's atoms, and its marks are the means around their 10% and 90% points. Its count includes its share of the bonds, so a formally empty shell has one too.", "Energies are from the Fermi level, and states are counted down to −17 eV. A shell may have gaps between its marks, so its centre is a mean and needn't be a level. Weight in a distant band can pull a mark far out, and the centre too.", "Densities of states are of both spins, and are converged to about 5%, except beside narrow peaks and in dips. Those at the Fermi level are averaged over about 0.1 eV, so beside a steep edge they take in its tail.", "The rest of the states lies in shells that aren't named, such as most elements' outer s, or in no orbital, as between the atoms. Most metals' empty p shells aren't projected on, so their neighbours' counts and shares take in part of that weight.", "These states are calculated without spin–orbit coupling, which would split Hf 5d."], "structure": {"cell": {"a": 6.511, "c": 5.304}, "sites": [["Hf", "8m", 0.154, 0.3393, 0], ["Si", "2a", 0, 0, 0.25], ["As", "2c", 0.5, 0.5, 0.25]], "relaxed_in": "r²SCAN", "starting_structure": "a calculated one from the Alexandria database"}, "values": {"filled_shells": {"Hf 5d": {"electrons_per_atom": 3.1, "centre_eV": -2.08, "lower_mark_eV": -6.0, "upper_mark_eV": -0.7}, "Si 3p": {"electrons_per_atom": 3.0, "centre_eV": -3.61, "lower_mark_eV": -7.0, "upper_mark_eV": -1.5}, "As 4s": {"electrons_per_atom": 1.5, "centre_eV": -12.48, "lower_mark_eV": -14.3, "upper_mark_eV": -7.1}, "As 4p": {"electrons_per_atom": 3.6, "centre_eV": -4.79, "lower_mark_eV": -7.7, "upper_mark_eV": -2.3}}, "states_at_the_fermi_level_per_eV_per_atom": 0.33, "mean_states_per_eV_per_atom_in_ranges_from_the_fermi_level": {"−1.5 to 0 eV": 0.73, "−0.3 to 0 eV": 0.26, "0 to 0.3 eV": 0.42, "0 to 1.5 eV": 0.54}, "shares_at_the_fermi_level_percent": {"Hf 5d": 82, "As 4p": 4, "Si 3p": 3, "the rest": 10}, "states_at_the_fermi_level_per_eV_per_atom_of_its_element": {"Hf 5d": 0.41, "Si 3p": 0.067, "As 4s": 0.007, "As 4p": 0.072}}, "ground_state": {"method": "r²SCAN", "program": "our DFT code", "energy_above_hull_meV_per_atom": 14, "magnetic_order": "none"}, "notes_on_the_results": {"notes": ["Within 1.5 eV of the Fermi level the density of states, per eV and atom and averaged over about 0.1 eV, is highest (1.35) at −1.25 eV. It stays above half of that from −2.03 to −0.83 eV, which reaches beyond those 1.5 eV. Within 1.5 eV of the Fermi level it is lowest (0.25) at −0.20 eV."]}, "run_times": {"this_property": ["Our DFT code, r²SCAN single point with density of states (12 atoms, 252 k-points, 1,300-point k-mesh for the density of states): 28 s on 16 vCPUs (AMD EPYC)."]}}